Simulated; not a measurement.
{"formula": "BaTe2", "space_group": "I4/mcm", "property": "Seebeck coefficient against doping and temperature", "of": {"carriers": "holes"}, "method": {"name": "Boltzmann equation at a constant relaxation time, on HSE06's bands with spin–orbit coupling, as our own script fitted them to its levels and r²SCAN's", "program": "The DFT code and BoltzTraP2 26.3.1", "known_error": "In our tests on 16 doped crystals with gaps under 1 eV in r²SCAN, it missed 66 measured coefficients by 20 μV/K in the median, and nine in ten by under 70."}, "notes": ["BoltzTraP2 interpolated the bands from 332 k-points that symmetry leaves distinct, and misses further points near the edges by about 1 meV.", "Each mass is that of one parabolic band with as many holes and the same conductivity or Seebeck coefficient. Those are of the holes alone, and count the undoped crystal's own among them.", "The values without an axis are for grains of all orientations side by side.", "While one sign of carrier conducts, the coefficient depends on how the relaxation time changes with energy, and not on its length. The second set of values has scattering in proportion to the density of states, which in doped crystals missed measurements by more, nearly always falling short, and sometimes had the wrong sign.", "The highest power factor is sought among the dopings of 10¹⁷ to 10²¹ per cm³ that give the coefficient the carriers' own sign, and leave the Fermi level within 0.5 eV of the gap.", "Doping only moves the Fermi level in the static crystal's bands, which is crude at 10²¹ per cm³. Phonon drag and polarons are left out, and whether the crystal can be so doped or so heated isn't calculated.", "The remaining notes are on the crystal's structure and ground state.", "Without spin–orbit coupling, a narrow gap in r²SCAN+rVV10 of a compound of Sb, Te, Hg or Tl can be too wide as well as too narrow."], "caution": "Some of these results are doubtful; see the notes after them.", "values": {"net_doping_per_cm3": [1e+18, 1e+19, 1e+20, 1e+21], "seebeck_coefficient_microvolt_per_K": {"300 K": [409, 218, 74, 24], "600 K": [504, 309, 136, 46], "900 K": [530, 367, 185, 65]}, "seebeck_coefficient_with_scattering_by_density_of_states_microvolt_per_K": {"300 K": [356, 170, 41, 13], "600 K": [445, 251, 83, 17], "900 K": [491, 301, 120, 22]}, "seebeck_coefficient_by_axis_microvolt_per_K": {"a": {"300 K": [410, 219, 75, 25], "600 K": [505, 310, 137, 47], "900 K": [533, 369, 187, 66]}, "c": {"300 K": [405, 214, 66, -17], "600 K": [491, 295, 117, -18], "900 K": [498, 339, 151, -3]}}, "conductivity_over_relaxation_time_1e18_per_ohm_m_s": {"300 K": [0.068, 0.67, 6.2, 41], "600 K": [0.064, 0.63, 5.9, 40], "900 K": [0.061, 0.58, 5.5, 39]}, "conductivity_over_relaxation_time_by_axis_1e18_per_ohm_m_s": {"a": {"300 K": [0.094, 0.93, 8.6, 60], "600 K": [0.088, 0.88, 8.2, 59], "900 K": [0.086, 0.82, 7.8, 57]}, "c": {"300 K": [0.016, 0.16, 1.3, 3.1], "600 K": [0.014, 0.14, 1.2, 3.1], "900 K": [0.012, 0.12, 1.0, 3.0]}}, "undoped_seebeck_coefficient_microvolt_per_K": {"600 K": 13, "900 K": 9}, "undoped_seebeck_coefficient_with_scattering_by_density_of_states_microvolt_per_K": {"600 K": 716, "900 K": 507}, "undoped_seebeck_coefficient_by_axis_microvolt_per_K": {"a": {"600 K": 22, "900 K": 15}, "c": {"600 K": -83, "900 K": -65}}, "undoped_conductivity_over_relaxation_time_1e18_per_ohm_m_s": {"600 K": 0.0003, "900 K": 0.017}, "undoped_conductivity_over_relaxation_time_by_axis_1e18_per_ohm_m_s": {"a": {"600 K": 0.00041, "900 K": 0.024}, "c": {"600 K": 7.2e-05, "900 K": 0.0037}}, "undoped_carriers_of_each_sign_per_cm3": {"600 K": 2500000000000000.0, "900 K": 1.6e+17}, "fermi_level_below_the_valence_band_top_eV": {"300 K": [-0.06, 0.01, 0.14, 0.48], "600 K": [-0.17, -0.05, 0.12, 0.47], "900 K": [-0.31, -0.13, 0.08, 0.46]}, "conductivity_mass_in_electron_masses": {"300 K": [0.41, 0.42, 0.45, 0.69], "600 K": [0.44, 0.45, 0.48, 0.7], "900 K": [0.48, 0.48, 0.51, 0.72]}, "seebeck_mass_in_electron_masses": {"300 K": [0.52, 0.52, 0.55, 0.8], "600 K": [0.54, 0.55, 0.57, 0.77], "900 K": [0.58, 0.58, 0.61, 0.73]}, "highest_power_factor_over_relaxation_time_1e10_W_per_m_K2_s": {"300 K": 3.8, "600 K": 11, "900 K": 21}, "doping_at_that_power_factor_per_cm3": {"300 K": 3e+19, "600 K": 1e+20, "900 K": 3e+20}, "seebeck_coefficient_at_that_power_factor_microvolt_per_K": {"300 K": 131, "600 K": 127, "900 K": 123}, "gap_of_these_bands_eV": 1.06}, "structure": {"cell": {"a": 7.204, "c": 8.925}, "sites": [["Ba", "4a", 0, 0, 0.25], ["Te", "8h", 0.1368, 0.6368, 0]], "relaxed_in": "r²SCAN+rVV10", "starting_structure": "a calculated one from the Materials Project"}, "ground_state": {"method": "r²SCAN+rVV10", "program": "dft", "energy_above_hull_meV_per_atom": 0, "magnetic_order": "none"}, "notes_on_the_results": {"notes": ["The bands are r²SCAN's, corrected by a fit to HSE06's own levels at 53 k-points. Near the edges the fit misses a point that is left out of it by about 2 meV, on average.", "The bands have a gap of 1.06 eV, against a gap of 0.71 eV in r²SCAN with spin–orbit coupling.", "Within 0.3 eV of their top, the valence bands have maxima at the zone-boundary point k = (0, 0, 1) (one valley). Here k is in the reciprocal axes of the conventional cell. Valleys with a barrier of under 15 meV between them count as one.", "The undoped crystal's own electrons and holes change the coefficient by 10 μV/K or more up to 10¹⁸ per cm³ at 900 K, and the second set's often at heavier doping and lower temperature too. Those values hang on the gap, and on giving electrons and holes the same relaxation time.", "The undoped values hang on the gap, and the coefficient above all on the assumption that electrons and holes have the same relaxation time. At 600 K they hold only for a perfect crystal, since a real one's defects can outnumber so few carriers. At 600 K the coefficient can be tens of μV/K off, since the sums count no state over 18 kT from the Fermi level. At 300 K the gap is too wide for the sums to give them.", "The remaining notes are on the crystal's structure and ground state.", "Learned potentials relaxed some other structures of this formula and put them higher, and DFT didn't calculate them, so one may still be lower."]}, "run_times": {"this_property": ["r²SCAN single point, 2 runs (6 atoms): 7 s (75 k-points) and 7 s (192 k-points) on 4 vCPUs (AMD EPYC).", "r²SCAN single point with band energies, 2 runs (6 atoms, 5×5×5 k-mesh): 7 s (bands at 11 k-points) and 12 s (bands at 59 k-points) on 4 vCPUs (AMD EPYC).", "r²SCAN+SOC single point with band energies, 4 runs (6 atoms, 72 k-points): from 10 s (bands at 27 k-points) to 29 s (bands at 141 k-points) on 16 vCPUs (AMD EPYC), summing to 85 s.", "r²SCAN+SOC single point with band energies, 2 runs (6 atoms, 72 k-points): 14 s (bands at 5 k-points) and 16 s (bands at 9 k-points) on 4 vCPUs (AMD EPYC).", "Gaussian-process model of a hybrid's correction to the bands, 3 runs: 1 s each on 4 vCPUs, summing to 3 s.", "HSE06+SOC single point with band energies, 2 runs (6 atoms, 16 k-points, light settings): 68 s (bands at 20 k-points) and 78 s (bands at 28 k-points) on 16 vCPUs (AMD EPYC).", "BoltzTraP2, band interpolation and Boltzmann transport (6 atoms, 4 bands, 332 irreducible k-points): 3 s on 4 vCPUs (Intel Xeon).", "BoltzTraP2, band interpolation and search for valleys (6 atoms, 4 bands, 332 irreducible k-points): 2 s on 4 vCPUs (Intel Xeon).", "Together these used 66 vCPU-minutes."]}}